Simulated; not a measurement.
{"formula": "Ti3Fe2Al3", "space_group": "P-62m", "property": "magnetic moments under pressure", "method": {"name": "r²SCAN, from cells of slightly less and more volume with the shape and atoms relaxed, at 0 K", "program": "dft", "known_error": "In our tests of r²SCAN on three strongly magnetic metals, the net moment's fall with pressure was within 12% of the measured one in two of them, but three times too small in YFe₂, and in 29 crystals whose d ln m/d ln V was 1 or more, another meta-GGA found no magnetic order in half, and typically differed by a factor of two in the rest."}, "notes": ["The remaining notes are on the crystal's structure and ground state.", "r²SCAN puts the magnetic metals Cr, Fe and Co too low in energy beside many of their compounds, so one that has been made can seem unstable, most of all where that element is among its competing phases.", "r²SCAN can give a metal moments that are too large, or that the real one lacks, and can choose the wrong order."], "caution": "The crystal's structure or ground state is in some doubt; see the notes after the results.", "structure": {"cell": {"a": 6.747, "c": 3.046}, "sites": [["Ti", "3f", 0.4219, 0, 0], ["Fe", "2d", "1/3", "2/3", 0.5], ["Al", "3g", 0.7661, 0, 0.5]], "relaxed_in": "r²SCAN", "starting_structure": "a calculated one from the Alexandria database"}, "values": {"log_moment_slope_with_log_volume": 3.04, "hydrostatic_bulk_modulus_GPa": 111}, "ground_state": {"method": "r²SCAN", "program": "dft", "energy_above_hull_meV_per_atom": 94, "magnetic_order": "ferrimagnetic", "kind_of_order_is_decided_in_this_method": false}, "notes_on_the_results": {"notes": ["With 2% less and more volume (steps of 0.02 in ln V), and the shape and atoms relaxed, in the same magnetic order, the pressure changes by +2.28 and −2.14 GPa, which is a bulk modulus of 111 GPa. Each 1% of volume changes a by 0.28% and c by 0.44%.", "The integral of the spin density's size, which is 0.79 μB per atom, changes by −6.39% when squeezed and by +5.76% when stretched, so d ln m/d ln V is 3.04. The net moment changes by −0.088 and +0.077 μB per formula unit.", "The remaining notes are on the crystal's structure and ground state.", "The magnetic order is undecided, since the lowest states are too close to rank with confidence."]}, "run_times": {"this_property": ["r²SCAN relaxation in a fixed cell, 5 runs (8 atoms, 1,024 k-points, spin-polarised): from 11 s (2 steps) to 48 s (3 steps) on 16 vCPUs, summing to 1.8 min."]}}